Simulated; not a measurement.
{"formula": "Sr2SeS", "space_group": "R-3m", "property": "refractive index and optical absorption", "method": {"name": "r²SCAN+rVV10 by independent particles, moved to HSE06's gap, without excitons, local fields, phonons or spin–orbit coupling", "program": "dft", "known_error": "In our tests on 54 crystals with direct gaps over 1.2 eV, it missed the refractive index measured below the gap by 3% on average, while Abbe numbers were about a quarter too high, and absorption near the edge was often only half the measured."}, "notes": ["The onsets share the error of HSE06's gap. In our tests on 150 semiconductors to which it gave 1 to 4 eV, HSE06 missed the measured gap by 0.3 eV on average, and was up to about 1 eV too narrow in ionic ones.", "Coordinates of k are in the reciprocal axes of the conventional cell.", "The remaining notes are on the crystal's structure and ground state.", "The gap in r²SCAN+rVV10 is typically 20 to 30% too narrow, by our tests."], "caution": "Some of these results are doubtful; see the notes after them.", "structure": {"cell": {"a": 4.332, "c": 21.243}, "sites": [["Sr", "6c", 0, 0, 0.2473], ["Se", "3a", 0, 0, 0], ["S", "3b", 0, 0, 0.5]], "relaxed_in": "r²SCAN+rVV10", "starting_structure": "a calculated one from the Materials Project"}, "values": {"refractive_index_at_long_wavelengths": 2.12, "electronic_permittivity": 4.51, "refractive_index_at_589_nm": 2.21, "refractive_index_at_589_nm_by_polarisation": {"across c": 2.21, "along c": 2.22}, "birefringence_at_long_wavelengths": 0.002, "birefringence_at_589_nm": 0.001, "abbe_number": 17, "onset_of_direct_absorption_at_1_per_μm_eV": 3.74, "onset_above_band_gap_eV": 0.58, "onset_of_direct_absorption_at_10_per_μm_eV": 3.92, "direct_absorption_at_589_nm_per_μm": 0, "efficiency_of_an_ideal_solar_cell_0.5_μm_thick_by_direct_absorption_percent": 0.3}, "ground_state": {"method": "r²SCAN+rVV10", "program": "dft", "energy_above_hull_meV_per_atom": 6, "magnetic_order": "none"}, "notes_on_the_results": {"notes": ["Every transition is moved up by 0.57 eV, which makes the least direct gap 3.74 eV, as in HSE06. The band gap in HSE06 is 3.16 eV, and without phonons nothing is absorbed between the two.", "The transition across r²SCAN+rVV10's least direct gap, at the zone-boundary point k = (0, 0.5, 1), is allowed: its Kane energy 2|p|²/m is 1.88 eV, as a mean over polarisations (2.8 across c and 0.00 along c). Another strong transition lies only 0.07 eV higher, and isn't counted.", "The polarisations' onsets lie close together: their spread, from where one reaches 1 per μm to where all do, is 0.06 eV.", "Up to 11 eV, the mean ε₂, smoothed, has peaks of 6.7 at 7.1 eV and 6.8 at 7.8 eV.", "Sunlight (AM1.5G) offers 1.2 mA/cm² above the band gap of 3.16 eV, of which a film 500 nm thick on a mirror, with no reflection at its front, absorbs 0.1 by direct transitions. With only the radiative loss of a perfect absorber with that gap, a film's efficiency would be 0.3%. With so indirect a gap a real film also absorbs with a phonon's help, as silicon does, and could be far more efficient.", "Spin–orbit coupling, which is left out, narrows the least direct gap by 0.08 eV, and may move the onsets by as much."]}, "run_times": {"this_property": ["HSE06 single point with band energies (4 atoms, 108 k-points, bands at 1 k-point): 7 s on 16 vCPUs (AMD EPYC).", "r²SCAN+rVV10 single point with independent-particle optics, 2 runs (4 atoms, 196 k-points): 10 s (1 k-point for the optics, 20 empty bands) and 3.0 min (32 empty bands) on 4 vCPUs (AMD EPYC).", "Together these used 14 vCPU-minutes."]}}